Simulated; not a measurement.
{"formula": "Y5AgS4", "space_group": "C2/m", "property": "plasma frequency and Fermi velocity", "method": {"name": "r²SCAN", "program": "The DFT code and BoltzTraP2 26.3.1", "known_error": "In our tests on 28 metals, its plasma frequencies missed the measured ones by 13% in the median and were mostly too high, most of all in the magnets Fe and FeSn, at 1.7 and 2.6 times the measured."}, "notes": ["BoltzTraP2 interpolated the bands from 1909 irreducible k-points. The sums over the Fermi surface are at 300 K, without spin–orbit coupling. The plasma frequency is Drude's, unscreened. All electrons are taken to have one mean free path λ, which isn't calculated. Correlations that make electrons heavier are left out."], "values": {"plasma_frequency_eV": 2.88, "rms_fermi_velocity_1e5_m_per_s": 3.79, "resistivity_times_mean_free_path_1e-16_ohm_m2": 23.8, "lowest_plasma_frequency_eV": 2.52, "highest_plasma_frequency_eV": 3.07, "resistivity_times_mean_free_path_along_best_axis_1e-16_ohm_m2": 21.4, "resistivity_times_mean_free_path_along_worst_axis_1e-16_ohm_m2": 29.2}, "structure": {"cell": {"a": 13.263, "b": 3.918, "c": 9.837, "beta": 120.11}, "sites": [["Ag", "2a", 0, 0, 0], ["Y", "2c", 0, 0, 0.5], ["Y", "4i", 0.2016, 0, 0.3055], ["Y", "4i", 0.3932, 0, 0.1066], ["S", "4i", 0.2009, 0, 0.794], ["S", "4i", 0.3999, 0, 0.5957]], "relaxed_in": "r²SCAN", "starting_structure": "a calculated one from the Alexandria database"}, "ground_state": {"method": "r²SCAN", "program": "dft", "energy_above_hull_meV_per_atom": 35, "magnetic_order": "none"}, "notes_on_the_results": {"notes": ["The plasma frequency is 3.07 eV along b, 3.02 at 13° from a and 2.52 at 13° from the normal to the ab plane, with a root mean square of 2.88. On their own k-mesh, these sums have 0.49 states per eV and atom at the Fermi level.", "The resistivity times λ is 21.4 × 10⁻¹⁶ Ω m² along b, 22.2 at 10° from the normal to the bc plane and 29.2 at 10° from c, with a harmonic mean of 23.8."]}, "run_times": {"this_property": ["r²SCAN single point with band energies, 7 runs (10 atoms, 200 k-points): from 12 s (bands at 263 k-points) to 43 s (bands at 1,909 k-points) on 16 vCPUs, summing to 2.4 min.", "BoltzTraP2, band interpolation and Boltzmann transport, 4 runs (10 atoms): from 3 s (4 bands, 111 irreducible k-points) to 16 s (5 bands, 1,909 irreducible k-points) on 4 vCPUs (AMD EPYC), summing to 26 s.", "Together these used 41 vCPU-minutes."]}}